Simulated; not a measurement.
{"formula": "Cs2CO3", "space_group": "P2_1/c", "property": "relaxed structure and ground state", "method": {"name": "r²SCAN+D4", "program": "dft", "in_general": "The crystal is relaxed with density functional theory in a plane-wave PAW code, using r²SCAN+D4, with spin. That is r²SCAN, a meta-GGA functional, with the D4 correction for dispersion forces. DFT starts from a learned potential's guess (PET-MAD or PET-OMat) where that lies near the starting structure, and from the starting structure too where the guess goes far. A few collinear magnetic orders are tried wherever a moment survives, and the relaxation keeps the starting symmetry unless such an order lowers it. All this is at 0 K, for perfectly ordered crystals, without zero-point energy, spin–orbit coupling or a Hubbard U. D4 adds an attraction between pairs of atoms, whose strength goes by their elements, their numbers of neighbours and their estimated charges, and a term for triples. For many elements the pairs' strength can change abruptly with the number of neighbours, which put steps of up to 40 meV per atom in the energies of their measured crystals as we scaled the cells. Such steps turned up with Be, Na, Mg, K, Ca, Cr, Mn, Fe, Co, Ni, Rb, Sr, Tc, Ru, Pd, In, Sn, Cs, Ba, Eu, Re, Os, Tl and Pb, though seldom with some of them. Smaller ones, of up to about 7 meV per atom, also turned up with some of the other elements, most often Mo and W."}, "notes": ["The dispersion term of r²SCAN+D4 can change abruptly with an atom's number of neighbours. As we scaled measured crystals' cells, this put steps of up to 5 meV per atom in the energies of some with Cs. We didn't check this crystal or its elements' references for such a step. One could make its cell and energy wrong."], "values": {"volume_Å3_per_atom": 20.87, "density_g_per_cm3": 4.32, "formation_energy_eV_per_atom": -1.903, "band_gap_eV": 4.05, "least_direct_gap_eV": 4.07, "magnetic_order": "none"}, "structure": {"cell": {"a": 6.085, "b": 10.094, "c": 8.224, "beta": 97.38}, "sites": [["Cs", "4e", 0.2452, 0.1985, 0.4855], ["Cs", "4e", 0.2527, 0.5882, 0.3294], ["C", "4e", 0.2682, 0.5713, 0.7395], ["O", "4e", 0.136, 0.6062, 0.8427], ["O", "4e", 0.2449, 0.0435, 0.1684], ["O", "4e", 0.4255, 0.6492, 0.7063]], "relaxed_in": "r²SCAN+D4", "starting_structure": "a calculated one from the Materials Project", "before_relaxation": {"space_group": "P2_1/c", "cell": {"a": 6.166, "b": 10.399, "c": 7.989, "beta": 97.02}, "sites": [["Cs", "4e", 0.2385, 0.2163, 0.4773], ["Cs", "4e", 0.2582, 0.5834, 0.3183], ["C", "4e", 0.2542, 0.5803, 0.7367], ["O", "4e", 0.0982, 0.6262, 0.8141], ["O", "4e", 0.2415, 0.0364, 0.1774], ["O", "4e", 0.4234, 0.6504, 0.7154]]}}, "notes_on_the_results": {"notes": ["Relaxed Cs₂CO₃: space group P2_1/c, 24 atoms in the primitive cell, 20.87 Å³ per atom, 4.32 g/cm³", "Neighbours: Cs1 has 8 O (6 at 3.01 to 3.33 and 2 at 3.87 to 3.96 Å), 2 C at 3.41 and 3.72 Å and 2 Cs at 3.88 and 3.89 Å [1 more C at 4.14 Å]. Cs2 has 9 O (8 at 3.06 to 3.25 and 1 at 3.98 Å), 4 C at 3.37 to 3.54 Å and 2 Cs at 3.88 and 3.89 Å [1 more O at 4.37 Å]. C has 3 O (1 at 1.29 and 2 at 1.30 Å) and 5 Cs at 3.37 to 3.54 Å. O1 has 1 C at 1.29 Å and 7 Cs (4 at 3.01 to 3.33 and 3 at 3.87 to 3.98 Å). O2 has 1 C at 1.30 Å and 5 Cs at 3.01 to 3.09 Å. O3 has 1 C at 1.30 Å and 5 Cs at 3.06 to 3.20 Å.", "DFT ends in this structure both from the starting structure and from a learned potential's guess.", "Formation energy: −1.903 eV per atom, from bcc Cs (space group Im-3m), graphite (space group P6_3/mmc) and O₂ molecules.", "Magnetism: no moments survive from a start with parallel spins.", "Band gap (r²SCAN+D4): 4.05 eV, indirect, from a point near k = (0.24, 0, −0.18) to Γ. At their nearest, the two edges' k-points lie 0.27 Å⁻¹ apart. The least direct gap is 4.07 eV, at Γ. Here k is in the reciprocal axes of the conventional cell."]}, "run_times": {"this_calculation": ["The learned potential PET-MAD, first guess at the structure, which DFT may not use (24 atoms): 13 s on 4 vCPUs (Intel Xeon).", "r²SCAN+D4 single point, 3 runs (24 atoms): from 8 s (24 k-points, spin-polarised) to 11 s (80 k-points) on 16 vCPUs (AMD EPYC), summing to 27 s.", "r²SCAN+D4 relaxation, 2 runs (24 atoms): 19 s (24 k-points, 9 steps) and 22 s (12 k-points, 8 steps) on 16 vCPUs.", "r²SCAN+D4 single point with band energies, 2 runs (24 atoms, 24 k-points): 7 s (bands at 21 k-points) and 18 s (bands at 75 k-points) on 16 vCPUs.", "Together these used 26 vCPU-minutes."]}}